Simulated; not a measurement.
{"formula": "C28H38Br2Cu2N2P2PtS2", "space_group": "P-1", "property": "electric field gradients and quadrupole couplings", "method": {"name": "r²SCAN+rVV10", "program": "dft", "known_error": "In our tests on 74 crystals, 83 quadrupole couplings of various elements lay typically 10% from the measured ones, and within 25% four times in five, though small ones can be far off."}, "notes": ["The gradients are for atoms at rest. Vzz is the tensor's principal value of largest size. A coupling is the size of eQVzz/h, for the isotope's tabulated quadrupole moment Q (Stone, IAEA, INDC(NDS)-0833, 2021). A site's number counts its element's sites in the structure's order.", "Spin–orbit coupling is left out, which can move the gradients at and beside Pt. In our tests it moved some heavy elements' by next to nothing, and Bi's in Bi₂Se₃ by over half.", "Our tests had no ²H, and no ¹⁴N in a molecule. Where water or a CH₃, NH₃ or NH₄ group turns, a measured coupling is an average, and can be far smaller.", "The remaining notes are on the crystal's structure and ground state.", "r²SCAN binds monovalent Cu in halides too weakly against divalent Cu and the metal, by 0.3 to 0.5 eV for each Cu atom in our tests against measurement. So it makes the real CuCl, CuBr and CuI unstable, and halides with less Cu too stable.", "r²SCAN+rVV10 puts Cu's and Ag's filled d levels too high, so such a compound's gap is typically 0.6 to 1.1 eV too narrow, and can close."], "caution": "Some of these results are doubtful; see the notes after them.", "structure": {"cell": {"a": 9.076, "b": 9.545, "c": 9.897, "alpha": 78.07, "beta": 82.98, "gamma": 89.43}, "sites": [["N", "2i", 0.0352, 0.7244, 0.4601], ["H", "2i", 0.0284, 0.354, 0.0775], ["H", "2i", 0.0381, 0.601, 0.1897], ["H", "2i", 0.0866, 0.6594, 0.7593], ["H", "2i", 0.1159, 0.4676, 0.3142], ["H", "2i", 0.1186, 0.1532, 0.3645], ["H", "2i", 0.159, 0.9854, 0.317], ["H", "2i", 0.1642, 0.0743, 0.6363], ["H", "2i", 0.1649, 0.686, 0.9081], ["H", "2i", 0.1729, 0.9035, 0.5884], ["H", "2i", 0.2201, 0.373, 0.6029], ["H", "2i", 0.2267, 0.6171, 0.2157], ["H", "2i", 0.2309, 0.1452, 0.2043], ["H", "2i", 0.2825, 0.9401, 0.7151], ["H", "2i", 0.3356, 0.8387, 0.4021], ["H", "2i", 0.3393, 0.5942, 0.466], ["H", "2i", 0.41, 0.4378, 0.9613], ["H", "2i", 0.4731, 0.3364, 0.1751], ["H", "2i", 0.4908, 0.7558, 0.3223], ["H", "2i", 0.4978, 0.9409, 0.3262], ["Pt", "1a", 0, 0, 0], ["Cu", "2i", 0.3561, 0.0922, 0.9561], ["C", "2i", 0.0661, 0.7015, 0.8543], ["C", "2i", 0.0709, 0.6618, 0.3737], ["C", "2i", 0.1159, 0.5817, 0.2671], ["C", "2i", 0.1361, 0.0979, 0.2779], ["C", "2i", 0.1514, 0.1513, 0.9142], ["C", "2i", 0.1765, 0.9596, 0.6736], ["C", "2i", 0.2396, 0.2562, 0.8693], ["C", "2i", 0.2851, 0.4377, 0.6525], ["C", "2i", 0.3041, 0.3899, 0.793], ["C", "2i", 0.3532, 0.5628, 0.5749], ["C", "2i", 0.3939, 0.4733, 0.853], ["C", "2i", 0.4419, 0.6452, 0.6355], ["C", "2i", 0.4563, 0.836, 0.3831], ["C", "2i", 0.461, 0.5987, 0.776], ["P", "2i", 0.0286, 0.8915, 0.8103], ["S", "2i", 0.4656, 0.1967, 0.4551], ["Br", "2i", 0.3913, 0.8392, 0.0283]], "relaxed_in": "r²SCAN+rVV10", "starting_structure": "a measured one from the Crystallography Open Database"}, "values": {"sites": {"N": {"Vzz_1e21_V_per_m2": -7.78, "asymmetry": 0.02, "isotope": "14N", "quadrupole_coupling_size_MHz": 3.84, "highest_NQR_line_MHz": 2.9}, "H1": {"Vzz_1e21_V_per_m2": 2.82, "asymmetry": 0.0, "isotope": "2H", "quadrupole_coupling_size_MHz": 0.195, "highest_NQR_line_MHz": 0.146}, "H2": {"Vzz_1e21_V_per_m2": 2.74, "asymmetry": 0.04, "isotope": "2H", "quadrupole_coupling_size_MHz": 0.189, "highest_NQR_line_MHz": 0.144}, "H3": {"Vzz_1e21_V_per_m2": 2.77, "asymmetry": 0.01, "isotope": "2H", "quadrupole_coupling_size_MHz": 0.191, "highest_NQR_line_MHz": 0.144}, "H4": {"Vzz_1e21_V_per_m2": 2.74, "asymmetry": 0.04, "isotope": "2H", "quadrupole_coupling_size_MHz": 0.189, "highest_NQR_line_MHz": 0.144}, "H5": {"Vzz_1e21_V_per_m2": 2.73, "asymmetry": 0.0, "isotope": "2H", "quadrupole_coupling_size_MHz": 0.189, "highest_NQR_line_MHz": 0.142}, "H6": {"Vzz_1e21_V_per_m2": 2.84, "asymmetry": 0.01, "isotope": "2H", "quadrupole_coupling_size_MHz": 0.196, "highest_NQR_line_MHz": 0.148}, "H7": {"Vzz_1e21_V_per_m2": 2.81, "asymmetry": 0.01, "isotope": "2H", "quadrupole_coupling_size_MHz": 0.194, "highest_NQR_line_MHz": 0.146}, "H8": {"Vzz_1e21_V_per_m2": 2.79, "asymmetry": 0.01, "isotope": "2H", "quadrupole_coupling_size_MHz": 0.193, "highest_NQR_line_MHz": 0.145}, "H9": {"Vzz_1e21_V_per_m2": 2.79, "asymmetry": 0.01, "isotope": "2H", "quadrupole_coupling_size_MHz": 0.193, "highest_NQR_line_MHz": 0.145}, "H10": {"Vzz_1e21_V_per_m2": 2.86, "asymmetry": 0.07, "isotope": "2H", "quadrupole_coupling_size_MHz": 0.197, "highest_NQR_line_MHz": 0.151}, "H11": {"Vzz_1e21_V_per_m2": 2.68, "asymmetry": 0.05, "isotope": "2H", "quadrupole_coupling_size_MHz": 0.185, "highest_NQR_line_MHz": 0.141}, "H12": {"Vzz_1e21_V_per_m2": 2.81, "asymmetry": 0.01, "isotope": "2H", "quadrupole_coupling_size_MHz": 0.194, "highest_NQR_line_MHz": 0.146}, "H13": {"Vzz_1e21_V_per_m2": 2.82, "asymmetry": 0.02, "isotope": "2H", "quadrupole_coupling_size_MHz": 0.195, "highest_NQR_line_MHz": 0.147}, "H14": {"Vzz_1e21_V_per_m2": 2.8, "asymmetry": 0.03, "isotope": "2H", "quadrupole_coupling_size_MHz": 0.194, "highest_NQR_line_MHz": 0.146}, "H15": {"Vzz_1e21_V_per_m2": 2.96, "asymmetry": 0.08, "isotope": "2H", "quadrupole_coupling_size_MHz": 0.204, "highest_NQR_line_MHz": 0.158}, "H16": {"Vzz_1e21_V_per_m2": 2.92, "asymmetry": 0.07, "isotope": "2H", "quadrupole_coupling_size_MHz": 0.202, "highest_NQR_line_MHz": 0.155}, "H17": {"Vzz_1e21_V_per_m2": 2.86, "asymmetry": 0.09, "isotope": "2H", "quadrupole_coupling_size_MHz": 0.198, "highest_NQR_line_MHz": 0.153}, "H18": {"Vzz_1e21_V_per_m2": 2.77, "asymmetry": 0.01, "isotope": "2H", "quadrupole_coupling_size_MHz": 0.192, "highest_NQR_line_MHz": 0.144}, "H19": {"Vzz_1e21_V_per_m2": 2.81, "asymmetry": 0.04, "isotope": "2H", "quadrupole_coupling_size_MHz": 0.194, "highest_NQR_line_MHz": 0.148}, "Pt": {"Vzz_1e21_V_per_m2": null}, "Cu": {"Vzz_1e21_V_per_m2": -6.09, "asymmetry": 0.81, "Vzz_axis": "towards a neighbouring C", "isotope": "63Cu", "quadrupole_coupling_size_MHz": 32.4, "highest_NQR_line_MHz": 17.9}, "C1": {"Vzz_1e21_V_per_m2": 0.72, "asymmetry": 0.32}, "C2": {"Vzz_1e21_V_per_m2": -3.97, "asymmetry": 0.03}, "C3": {"Vzz_1e21_V_per_m2": 2.07, "asymmetry": 0.11}, "C4": {"Vzz_1e21_V_per_m2": 0.76, "asymmetry": 0.46}, "C5": {"Vzz_1e21_V_per_m2": -4.18, "asymmetry": 0.1}, "C6": {"Vzz_1e21_V_per_m2": 0.79, "asymmetry": 0.18}, "C7": {"Vzz_1e21_V_per_m2": -2.13, "asymmetry": 0.45}, "C8": {"Vzz_1e21_V_per_m2": 2.77, "asymmetry": 0.13}, "C9": {"Vzz_1e21_V_per_m2": -1.83, "asymmetry": 0.99}, "C10": {"Vzz_1e21_V_per_m2": 2.35, "asymmetry": 0.2}, "C11": {"Vzz_1e21_V_per_m2": 2.69, "asymmetry": 0.2}, "C12": {"Vzz_1e21_V_per_m2": -2.49, "asymmetry": 0.48}, "C13": {"Vzz_1e21_V_per_m2": 2.7, "asymmetry": 0.09}, "C14": {"Vzz_1e21_V_per_m2": 2.34, "asymmetry": 0.21}, "P": {"Vzz_1e21_V_per_m2": -5.62, "asymmetry": 0.07}, "S": {"Vzz_1e21_V_per_m2": -22.9, "asymmetry": 0.78, "isotope": "33S", "quadrupole_coupling_size_MHz": 38.4, "highest_NQR_line_MHz": 21.0}, "Br": {"Vzz_1e21_V_per_m2": -14.6, "asymmetry": 0.09, "isotope": "79Br", "quadrupole_coupling_size_MHz": 109, "highest_NQR_line_MHz": 54.4}}}, "ground_state": {"method": "r²SCAN+rVV10", "program": "dft", "energy_above_hull_meV_per_atom": 207, "magnetic_order": "none"}, "notes_on_the_results": {"notes": ["In 10²¹ V/m², Vzz comes out as +54.4 (asymmetry 0.43) at Pt. That isn't given as a value, since it's what is left of large parts that cancel, on which our codes have disagreed.", "By Löwdin's projections, Cu's d orbitals hold 9.72 electrons, and dxy + dx²−y² − (dxz + dyz)/2 − dz² is +0.11, with z along the axis of Vzz. These counts move charge from anions to cations, so they compare only between sites with like neighbours, and to about 0.03 electron. A positive imbalance makes Vzz more positive, but uneven p orbitals, which aren't counted, often outweigh it.", "Where the asymmetry is near 1, Vzz's sign and axis say little.", "The remaining notes are on the crystal's structure and ground state.", "The crystal's relaxation began in space group P1 with 77 atoms in the primitive cell, and ended within 0.03 Å of the higher symmetry of space group P-1."]}, "run_times": {"this_property": ["r²SCAN+rVV10 single point with electric field gradients (77 atoms, 48 k-points): 70 s on 16 vCPUs (AMD EPYC).", "r²SCAN+rVV10 single point (77 atoms, 48 k-points): 2.1 min on 16 vCPUs (AMD EPYC).", "Together these used 52 vCPU-minutes."]}}